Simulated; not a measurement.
{"formula": "TlF", "space_group": "Pbcm", "property": "surface energy and band edges", "of": {"face": "(0 0 1)", "termination": "TlF, with TlF at 2.51 Å beneath it as cut"}, "method": {"name": "r²SCAN+rVV10 on a slab, with HSE06 for the band edges that are marked so", "program": "dft", "known_error": "In our tests on ten faces, ionisation energies were on average 0.4 eV off in HSE06 and 0.8 in r²SCAN, and up to 1.1 and 1.7 too low (MgO), and seven faces' affinities 0.3 and 0.4 eV off on average, and up to 0.9 and 1.2; the surface energy is untested."}, "notes": ["Layers, chains or molecules can stay where the learned potential left them, with forces under the limit, so the outer atoms' moves are unsure.", "The cut breaks 12.3 Tl–F (2.66 Å) bonds per nm², for the two new faces together.", "The slab is bare and stoichiometric. A learned potential (PET-OMat) chose its cut and starting positions, from which r²SCAN+rVV10 relaxed it, with its middle held. A reconstruction may have been missed.", "The remaining notes are on the crystal's structure and ground state.", "Without spin–orbit coupling, the gap in r²SCAN+rVV10 of a halide of Tl or Pb is typically about 10% too narrow.", "With spin–orbit coupling a gap in r²SCAN+rVV10 is usually too narrow, so it needn't be nearer the real one than the gap without."], "values": {"surface_energy_J_per_m2": 0.29, "ionisation_energy_eV": 6.0, "electron_affinity_eV": 2.9, "ionisation_energy_hse06_eV": 6.22, "electron_affinity_hse06_eV": 2.64, "gap_at_face_eV": 3.11, "tensile_surface_stress_averaged_over_directions_N_per_m": 0.3, "outer_atoms_move_out_from_slab_middle_A": {"Tl": 0.02, "F": -0.09}}, "structure": {"cell": {"a": 6.051, "b": 5.384, "c": 5.022}, "sites": [["Tl", "4d", 0.2384, 0.0132, 0.25], ["F", "4d", 0.3637, 0.5689, 0.25]], "relaxed_in": "r²SCAN+rVV10", "starting_structure": "a measured one from the Crystallography Open Database", "slab": {"atoms": 32, "thickness_A": 20.1, "surface_cell": {"a": 5.38, "b": 6.05, "gamma": 90.0}}}, "ground_state": {"method": "r²SCAN+rVV10", "program": "dft", "energy_above_hull_meV_per_atom": 0, "magnetic_order": "none"}, "notes_on_the_results": {"notes": ["The values leave out spin–orbit coupling, which takes the crystal's gap from 3.11 to 2.95 eV, and can move both band edges.", "The remaining notes are on the crystal's structure and ground state.", "Its volume ends 6% smaller than in the measured structure from which it began. The calculation leaves out thermal and zero-point expansion."]}, "run_times": {"this_property": ["The learned potential PET-OMat, first guess at the structure, which DFT may not use (8 atoms): 15 s on 4 vCPUs (AMD EPYC).", "The learned potential PET-OMat, screening and relaxations of candidate slabs, 3 runs (at most 128 atoms): from 25 s (1 face) to 2.1 min (12 faces) on 16 vCPUs, summing to 3.4 min.", "r²SCAN+rVV10 relaxation in a fixed cell, 8 runs (cell with vacuum): from 10 s (32 atoms, 12 k-points, 2 steps) to 78 s (40 atoms, 6 k-points, 9 steps) on 16 vCPUs (Intel Xeon), summing to 4.5 min.", "r²SCAN+rVV10 single point, 6 runs: from 7 s (8 atoms, 4×4×4 k-mesh) to 22 s (24 atoms, 16 k-points, cell with vacuum) on 4 vCPUs (Intel Xeon), summing to 72 s.", "r²SCAN+rVV10 single point, 9 runs (cell with vacuum): from 18 s (24 atoms, 16 k-points) to 34 s (40 atoms, 8 k-points) on 16 vCPUs, summing to 3.5 min.", "r²SCAN+rVV10 single point with band energies, 4 runs (cell with vacuum): from 33 s (32 atoms, 16 k-points, bands at 28 k-points) to 2.1 min (56 atoms, 8 k-points, bands at 22 k-points) on 16 vCPUs (Intel Xeon), summing to 5.0 min.", "r²SCAN+rVV10 single point with band energies, 2 runs (8 atoms, bands at 1 k-point): 4 s (54 k-points) and 5 s (36 k-points) on 4 vCPUs (Intel Xeon).", "HSE06 single point with band energies (8 atoms, 36 k-points, bands at 4 k-points): 15 s on 16 vCPUs (AMD EPYC).", "HSE06 single point, 4 runs (cell with vacuum): from 19 s (24 atoms, 6 k-points) to 3.7 min (40 atoms, 6 k-points) on 16 vCPUs (Intel Xeon), summing to 7.0 min.", "Together these used 6.4 vCPU-hours.", "These runs were for 4 cuts of its faces together."]}}